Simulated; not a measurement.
{"formula": "LaPd2Sn2", "space_group": "P4/nmm", "property": "phonon-limited electrical resistivity", "method": {"name": "An attempt at harmonic phonons and their coupling to the electrons by linear response in PBEsol, with spin–orbit coupling", "program": "dft", "known_error": "In our tests on 16 heavy metals it gave 0.6 to 1.3 times the measured resistivities, and typically 0.85 times."}, "notes": ["The second relaxation has no spin–orbit coupling.", "It's in PBEsol since we don't run r²SCAN's linear response with spin–orbit coupling."], "caution": "The crystal's structure or ground state is in some doubt; see the notes after the results.", "values": {"resistivity_300K_microohm_cm": null}, "structure": {"origin_choice": 2, "cell": {"a": 4.626, "c": 10.638}, "sites": [["La", "2c", 0.25, 0.25, 0.244], ["Pd", "2a", 0.75, 0.25, 0], ["Pd", "2c", 0.25, 0.25, 0.6289], ["Sn", "2b", 0.75, 0.25, 0.5], ["Sn", "2c", 0.25, 0.25, 0.875]], "relaxed_in": "r²SCAN", "starting_structure": "a calculated one from the Open Quantum Materials Database"}, "ground_state": {"method": "r²SCAN", "program": "dft", "energy_above_hull_meV_per_atom": 0, "magnetic_order": "none"}, "notes_on_the_results": {"notes": ["No value is given. In PBEsol it has an imaginary harmonic phonon, of 1.9i meV at Γ, which is small enough to be an error of the meshes or the functional. Over the two modes of that frequency, Pd has 54% of the atoms' mean square displacement and Sn 40%. That displacement is 100% in the plane of a and b. Of the mean square motion between Pd and its nearest neighbours (Sn), nearly all is across the bonds. The interpolated phonons have a larger imaginary one, of 2.8i meV, which may be a real instability or the interpolation's fault. There were 2 runs, in which the phonons' mesh, the k-points and the Fermi surface's mesh stood for supercells of the following widths. At 13, 39 and 104 Å, a calculated phonon was imaginary, at 1.9i meV. At 17, 33 and 100 Å, the same happened. No larger mesh was tried, by our limits on a calculation's memory and time. For the linear response, the crystal was first relaxed again in PBEsol, where its volume is 2.7% smaller.", "The remaining notes are on the crystal's structure and ground state.", "Learned potentials relaxed some other structures of this formula and put them higher, and DFT didn't calculate them, so one may still be lower."]}, "run_times": {"this_property": ["PBEsol single point, 2 runs (10 atoms): 7 s (75 k-points) and 27 s (384 k-points) on 4 vCPUs (Intel Xeon).", "PBEsol relaxation (10 atoms, 192 k-points, 5 steps): 22 s on 4 vCPUs (Intel Xeon).", "PBEsol+SOC DFPT electron–phonon coupling with its ground state, Boltzmann resistivity and Eliashberg equations, completed despite an imaginary phonon, 2 runs (10 atoms): 76 min (128 k-points, 16-point q-mesh, 3,456-point fine k- and q-mesh) and 2.5 h (216 k-points, 8-point q-mesh, 4,096-point fine k- and q-mesh) on 60 vCPUs (Intel Xeon).", "Together these used 226 vCPU-hours."]}}